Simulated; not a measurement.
{"formula": "SrCaZnP2", "space_group": "Cmc2_1", "property": "point defect", "of": {"defect": "Ca on Sr's site"}, "method": {"name": "HSE06 supercell at one k-point, with the atoms held where r²SCAN left them after a search in PBEsol, and corrected for its size", "program": "VASP 6.6.1, with our DFT code for the band gap and the permittivities, and pydefect 0.10.1 for the correction"}, "notes": ["Charges from +2 to −2 were calculated, in a supercell of 50 atoms whose images lie 11.0 Å apart. There, at one mean-value k-point, away from Γ, VASP relaxed 15 defect structures with PBEsol, and then, with r²SCAN, the best at each charge that the defect held. A relaxation stops, often at its first step in the second functional, once it is predicted to gain under 4 meV more in the first or 8 meV in the second, and that gain is counted. One that runs out of steps may have up to 50 meV left. The size correction (after Kumagai and Oba) uses a static permittivity of 15.1 to 17.3 by axis.", "VASP then ran HSE06 on one of the defect's structures and on the perfect cell, with the atoms held. Those are the states that were stable in r²SCAN or might become so, and the hybrid hasn't tested any other charge. The valence-band top is the perfect cell's highest level, moved by r²SCAN's step from its k-point to the true top, and the gap of 1.0 eV is HSE06's by our DFT code.", "An electron that might trap itself beside it wasn't sought. Only the nearest neighbours are listed, so longer bonds may be left out."], "values": {"host_band_gap_eV": 1.0, "stable_charges": [0], "transition_levels": []}, "structure": {"cell": {"a": 4.075, "b": 16.369, "c": 7.348}, "sites": [["Sr", "4a", 0, 0.0315, 0], ["Ca", "4a", 0, 0.2065, 0.33], ["Zn", "4a", 0, 0.3789, 0.1061], ["P", "4a", 0, 0.171, 0.7285], ["P", "4a", 0, 0.4235, 0.7988]], "relaxed_in": "r²SCAN", "starting_structure": "a calculated one, made by putting other elements into a structure from the Materials Project or the Crystallography Open Database and relaxing it with the learned potential PET-OMat"}, "ground_state": {"method": "r²SCAN", "program": "our DFT code", "energy_above_hull_meV_per_atom": 62, "magnetic_order": "none"}, "notes_on_the_results": {"notes": ["The defect is neutral at every Fermi level, with no level found in the gap. No positive state was found to be stable in the gap. No negative state was found to be stable in the gap.", "Counting from the valence-band top, the study from r²SCAN's energies, in the same gap, has no level in the gap.", "At a charge of 0, it has 5 P at 2.94 to 3.04 Å and 2 Zn at 3.23 Å, where Sr had 5 P at 3.03 to 3.08 Å and 2 Zn at 3.32 Å.", "The remaining notes are on the crystal's structure and ground state.", "The crystal lies 62 meV per atom above another structure of this formula, one from OQMD in space group Cmc2_1 too but with its atoms arranged differently.", "At its size, the gap in r²SCAN is typically 20 to 40% too narrow, by our tests, and can be under half the real one."], "on_the_method": {"known_error": "This sort of defect wasn't checked systematically, but donors' levels deeper than 0.1 eV were 0.3 eV from measured ones on average, and anion vacancies' 0.5 eV."}}, "run_times": {"this_property": ["Our DFT code, r²SCAN single point (10 atoms, 48 k-points): 10 s on 4 vCPUs (AMD EPYC).", "Our DFT code, HSE06 single point with band energies (10 atoms, 80 k-points, bands at 2 k-points): 1.7 min on 16 vCPUs (AMD EPYC).", "Our DFT code, r²SCAN single point with band energies (10 atoms, 80 k-points, bands at 4 k-points): 14 s on 4 vCPUs (AMD EPYC).", "Our DFT code, r²SCAN DFPT Γ-point phonons, permittivity and Born charges with their ground state (10 atoms, 120 k-points, 630-point k-mesh for the density and further k-points of its own for the field's response): 1.8 min on 16 vCPUs (AMD EPYC).", "pydefect, finite-size charge corrections, 12 runs: 2 to 3 s each on 4 vCPUs (AMD EPYC), summing to 27 s.", "Its runs, timed or not, include those on the perfect crystal, and the semilocal search for the defect's structures."]}}